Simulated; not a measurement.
{"formula": "AgIn2SbTe2", "space_group": "I-4m2", "property": "a calculation that gave no result", "of": {"calculation": "band gap's change with temperature"}, "method": {"name": "the non-adiabatic theory of Allen, Heine and Cardona, with r²SCAN's electrons and harmonic phonons from displaced atoms in a supercell", "program": "dft"}, "notes": ["The remaining notes are on the crystal's structure and ground state.", "r²SCAN+rVV10 puts Cu's and Ag's filled d levels too high, so such a compound's gap is typically 0.6 to 1.1 eV too narrow, and can close.", "With spin–orbit coupling a gap in r²SCAN+rVV10 is usually too narrow, so it needn't be nearer the real one than the gap without."], "structure": {"cell": {"a": 4.562, "c": 19.532}, "sites": [["Ag", "2a", 0, 0, 0], ["In", "4e", 0, 0, 0.3338], ["Sb", "2c", 0, 0.5, 0.25], ["Te", "4f", 0, 0.5, 0.5804]], "relaxed_in": "r²SCAN+rVV10", "starting_structure": "a calculated one, made by putting other elements into a structure from the Materials Project or the Crystallography Open Database and relaxing it with the learned potential PET-OMat"}, "ground_state": {"method": "r²SCAN+rVV10", "program": "dft", "energy_above_hull_meV_per_atom": 17, "magnetic_order": "none"}, "notes_on_the_results": {"notes": ["The long polar waves need the crystal's Born charges, which couldn't be had. In r²SCAN the least direct gap is under our limit of 0.3 eV, below which the response to a field may not be converged."]}, "run_times": {"this_calculation": ["r²SCAN single point (6 atoms, 243 k-points): 12 s on 4 vCPUs (AMD EPYC).", "r²SCAN DFPT permittivity and Born charges with their ground state (6 atoms, 243 k-points, 1,125-point k-mesh for the density and further k-points of its own for the field's response): 56 s on 16 vCPUs (AMD EPYC).", "The learned potential PET-OMAD, relaxation, and quasi-harmonic phonons in supercells (6-atom unit cell): 64 s on 4 vCPUs (AMD EPYC).", "r²SCAN+rVV10 single point, 4 runs (6 atoms, 243 k-points): 11 to 12 s each on 4 vCPUs (AMD EPYC), summing to 47 s.", "r²SCAN+rVV10 single point with band energies, 3 runs (6 atoms, 100 k-points, bands at 65 k-points): 17 to 18 s each on 4 vCPUs (AMD EPYC), summing to 53 s.", "r²SCAN+rVV10 single point with band energies (6 atoms, 243 k-points, bands at 127 k-points): 11 s on 16 vCPUs (AMD EPYC).", "The learned potential PET-MAD, relaxation, and quasi-harmonic phonons in supercells (6-atom unit cell): 81 s on 4 vCPUs (Intel Xeon).", "Together these used 35 vCPU-minutes."]}}